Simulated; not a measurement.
{"material": "amorphous Si₄₈Al₃₂Y₂₀ oxide", "nominal_atomic_percent": {"Al": 11.68, "O": 63.5, "Si": 17.52, "Y": 7.3}, "how_its_cells_were_made": "The learned potential PET-MAD-S 1.6 cooled 6 melts of about 100 atoms (starting temperature 3700 to 4200 K) at 82 to 92 K/ps, with its pressure corrected to DFT's, to 45% of their starting temperature, and then to 300 K in a few ps. VASP, in r²SCAN+rVV10 without spin, then relaxed each glass's atoms and volume at 0 K. Springs kept the hot anions from pairing. So fast a quench leaves more disorder than a real glass has, and the composition may really crystallise or unmix.", "cell": "Number 4 of 6. One cell's values scatter about the glass's.", "atoms_in_the_cell": {"Al": 11, "O": 63, "Si": 18, "Y": 7}, "structure": {"method": "A learned potential's quench, last relaxed in r²SCAN+rVV10 by our DFT code.", "cubic_cell_side_angstrom": 10.919, "positions_angstrom": {"Al": [[4.7, 0.52, 5.27], [1.01, 8.42, 2.99], [6.98, 6.12, 5.2], [10.7, 2.81, 10.79], [3.19, 7.36, 6.06], [7.58, 1.7, 6.16], [9.61, 9.75, 5.87], [0.25, 1.25, 8.49], [8.54, 1.18, 1.46], [1.88, 10.15, 5.54], [2.48, 7.0, 0.96]], "O": [[8.71, 0.03, 0.14], [7.78, 2.54, 7.65], [0.31, 8.79, 9.3], [2.2, 8.76, 6.57], [10.45, 8.95, 2.04], [4.84, 0.68, 3.49], [1.05, 6.01, 1.37], [0.2, 10.67, 5.74], [10.08, 2.75, 9.01], [0.88, 7.0, 3.96], [7.0, 1.52, 2.06], [6.29, 8.93, 7.48], [9.36, 9.07, 4.34], [6.15, 7.03, 9.34], [6.55, 6.42, 6.82], [4.3, 10.35, 8.35], [9.3, 2.77, 5.41], [10.07, 6.34, 10.32], [2.77, 10.2, 10.42], [1.98, 9.61, 3.87], [7.14, 4.73, 0.88], [8.86, 2.69, 0.49], [5.78, 4.96, 4.55], [8.08, 4.31, 9.52], [2.26, 4.62, 3.88], [5.07, 9.68, 5.09], [7.76, 9.47, 2.39], [9.95, 10.85, 8.48], [5.14, 8.92, 2.52], [3.75, 6.08, 1.63], [5.2, 3.23, 2.91], [6.88, 0.01, 9.01], [9.51, 0.39, 2.67], [3.99, 3.72, 0.38], [2.09, 8.58, 1.53], [3.88, 1.72, 9.54], [0.33, 1.71, 4.2], [8.88, 0.5, 5.85], [0.84, 4.24, 10.53], [6.27, 2.58, 10.45], [8.48, 5.32, 4.88], [1.87, 0.38, 8.27], [2.44, 2.14, 2.99], [6.83, 7.24, 1.3], [9.52, 8.61, 7.15], [6.41, 9.58, 0.22], [1.94, 6.76, 10.15], [6.51, 7.43, 4.1], [6.02, 0.61, 6.61], [2.97, 0.59, 5.6], [9.39, 4.64, 7.25], [1.19, 0.27, 1.89], [6.79, 2.42, 4.8], [0.53, 1.28, 10.32], [4.6, 1.28, 1.08], [4.36, 2.71, 5.42], [4.15, 7.36, 7.58], [3.97, 7.42, 4.51], [2.15, 5.98, 6.09], [0.39, 2.0, 6.79], [0.13, 4.66, 5.17], [8.57, 8.87, 9.62], [0.28, 2.76, 1.68]], "Si": [[9.27, 9.7, 2.89], [5.49, 1.68, 2.42], [9.85, 9.25, 8.57], [0.91, 1.64, 2.67], [1.34, 5.68, 4.72], [0.59, 5.83, 10.69], [3.16, 0.32, 9.2], [7.53, 3.51, 10.86], [8.85, 3.52, 8.28], [9.53, 4.39, 5.63], [6.54, 8.77, 1.63], [5.87, 10.43, 7.84], [5.19, 8.4, 4.17], [7.63, 10.13, 10.19], [10.36, 1.39, 5.59], [5.79, 7.39, 7.83], [5.54, 3.37, 4.56], [4.67, 2.41, 10.76]], "Y": [[7.9, 6.52, 10.39], [2.32, 4.11, 1.73], [3.23, 10.47, 2.16], [2.43, 8.49, 8.73], [5.67, 5.59, 2.29], [0.35, 10.19, 0.18], [2.19, 2.73, 5.24]]}}, "density": {"method": "The volume that VASP's r²SCAN+rVV10 gave after the learned potential's quench.", "known_error": "It was 4% from the measured density (root mean square) in 45 oxide glasses and dense films.", "g_per_cm3": 3.1}, "thermal_conductivity": {"method": "Calculated by the harmonic theory of Allen and Feldman, in r²SCAN+rVV10 without spin, by our plane-wave PAW DFT code. That relaxed the cell's atoms again at its volume, to 0.003 eV/Å, and found its force constants by perturbation theory, at 500 eV and Γ. They were interpolated to 4×4×4 wavevectors, with the long-ranged forces of the Born charges. A mode's diffusivity sums its couplings to the others by the heat flux, and we gave that sum's delta function a Gaussian's standard deviation of 1.4 meV, which is four spacings of the lower half of the modes. The modes have Bose–Einstein statistics, and the structure is frozen at every temperature. Anharmonicity, the long free paths of sound waves, any electrons' heat and a film's interfaces are left out.", "known_error": "It usually reads low, and it failed its check on films. For about 55 bulk oxide glasses at room temperature, it gave a median 0.8 of the measured value, and 0.65 to 1.1 for eight in ten. About a quarter of those were measured as diffusivities, which we multiplied by our own heat capacities. For 19 oxide and nitride films the median was 0.8 too, but that range was 0.5 to 1.6, and it predicted the changes between one laboratory's films no better than assuming none. In–Zn and In–Ga–Zn oxides read 0.45 to 0.75, and no oxide of Hf or Zr could be checked. Other temperatures are nearly unchecked, and the cold values can be much lower still, as Si₃N₄'s was at 100 K.", "at_300_k_w_per_m_k": 0.849, "along_x_y_and_z_at_300_k_w_per_m_k": [0.864, 0.806, 0.875], "by_temperature_w_per_m_k": {"100 K": 0.408, "150 K": 0.576, "200 K": 0.696, "250 K": 0.784, "300 K": 0.849, "400 K": 0.936, "500 K": 0.989, "600 K": 1.02}}, "dielectric_response": {"method": "Perturbation theory in r²SCAN+rVV10 by our DFT code, on a shifted 2×2×2 mesh, with the ions' part from the harmonic modes at Γ. One soft mode can dominate that part in a cell.", "known_error": "These weren't themselves checked against measurements. In 356 oxide cells both constants were a median 2% above those of a method in VASP, whose static constant erred by about 25% against measured oxides. That one was 1.6 to 1.8 times too high for five of nine films with much La or Zr, and only 0.4 to 0.6 of the four highest measured constants, those of Nb₂O₅, SrTa₂O₆, LaLuO₃ and a bismuth borate.", "electronic_dielectric_constant": 2.64, "static_dielectric_constant": 8.07, "mean_born_charges_e": {"Al": 2.76, "O": -1.78, "Si": 3.17, "Y": 3.56}}, "run_times": ["r²SCAN+rVV10 relaxation, perturbation theory with a field and Allen–Feldman sums in our DFT code (99 atoms): 512 s on 16 vCPUs (AMD EPYC)."]}